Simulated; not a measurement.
{"formula": "LuFe2O4", "space_group": "R-3m", "property": "sound speeds, the Debye temperature, and rough estimates of the thermal conductivity", "method": {"name": "Christoffel's equation for sound, starting from the crystal as relaxed in vdW-DF2", "program": "VASP 6.6.1", "in_general": "The elastic constants, from strained cells in the ground state's own method, give the speeds and the Debye temperature. Cahill's model gives the conductivity of a glass, and Slack's formula a rough one for the crystal, with no scattering calculated and the anharmonicity guessed from Poisson's ratio. In our test on 51 measured crystals, with r²SCAN's elastic constants, Slack's was typically off by a factor of 2.6, either way. The ground state's own program gives the stresses. Our own scripts fit the elastic constants to them, and apply the published formulas.", "caveats": ["The ground state's runs didn't search the filling of the open d or f shell, so a state of lower energy, perhaps with a gap, may have been missed."]}, "values": {"longitudinal_sound_speed_of_a_polycrystal_in_km/s": null, "shear_sound_speed_of_a_polycrystal_in_km/s": null, "Debye_mean_of_the_sound_speeds_in_km/s": null, "highest_sound_speed_in_any_direction_in_km/s": null, "lowest_sound_speed_in_any_direction_in_km/s": null, "acoustic_impedance_of_a_polycrystal_in_MRayl": null, "Debye_temperature_from_the_elastic_constants_in_K": null, "least_lattice_thermal_conductivity_at_300_K_by_Cahill's_model_in_W/(m_K)": null, "lattice_thermal_conductivity_at_300_K_by_Slack's_formula_in_W/(m_K)": null}, "structure": {"cell": {"a": 3.474, "c": 26.045}, "sites": [["Lu", "3a", 0, 0, 0], ["Fe", "6c", 0, 0, 0.214], ["O", "6c", 0, 0, 0.1273], ["O", "6c", 0, 0, 0.2918]], "relaxed_in": "vdW-DF2", "starting_structure": "a calculated one from the Materials Project"}, "notes_on_the_results": {"notes": ["Sound, from the elastic constants by VASP's vdW-DF2: not settled, since a strained cell's calculation failed."]}, "run_times": {"this_calculation": ["The learned potential PET-OMat, finite-difference Hessian to precondition DFT's relaxation, 7 runs (14 atoms): 9 to 10 s each on 4 vCPUs (AMD EPYC), summing to 65 s.", "VASP, vdW-DF2 relaxation in a fixed cell for the elastic constants, 6 runs (14 atoms, 864 k-points, spin-polarised): from 1.9 h (3 steps) to 5.5 h (4 steps) on 16 vCPUs, summing to 21 h.", "VASP, vdW-DF2 relaxation in a fixed cell for the elastic constants, unfinished (14 atoms, 864 k-points, spin-polarised): 6.0 h on 16 vCPUs (AMD EPYC).", "Together these used 428 vCPU-hours."]}}